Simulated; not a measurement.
{"formula": "Rb2NaIrCl6", "space_group": "P-3m1", "property": "relaxed structure and formation energy", "method": {"name": "r²SCAN+rVV10", "program": "dft"}, "notes": ["A learned potential took the relaxation's first steps, and DFT finished it. No distortion of lower symmetry was looked for, except any that an order of spins or orbitals brings, so the crystal may be unstable against one.", "The values with spin–orbit coupling rest on a further run, with no atom moved. All the others leave it out.", "The hull is built from a list of measured and predicted phases of these elements, in the same method. Most of those were relaxed by a learned potential and then loosely by DFT, which in a few left the potential's cell as it was.", "In our tests the cohesive energies of 22 transition metals missed by 0.4 eV per atom on average, and a compound carries its elements' errors in proportion.", "The formation energy is relative to bcc Rb, bcc Na, fcc Ir and Cl₂ molecules.", "In our tests on compounds of Rh, Ir, Pd, Pt or Au with oxygen or a halogen, the gap in r²SCAN+rVV10 was typically 30 to 50% narrower than HSE06's, which may itself be too wide.", "With spin–orbit coupling a gap in r²SCAN+rVV10 is usually too narrow, so it needn't be nearer the real one than the gap without."], "structure": {"cell": {"a": 6.945, "c": 6.43}, "sites": [["Rb", "2d", "1/3", "2/3", 0.2957], ["Na", "1a", 0, 0, 0], ["Ir", "1b", 0, 0, 0.5], ["Cl", "6i", 0.1613, 0.8387, 0.7111]], "relaxed_in": "r²SCAN+rVV10", "before_relaxation": {"source": "a calculated one, made by putting other elements into a structure from the Materials Project or the Crystallography Open Database and relaxing it with the learned potential PET-OMat", "space_group": "P-3m1", "cell": {"a": 7.268, "c": 6.767}, "sites": [["Rb", "2d", "1/3", "2/3", 0.331], ["Na", "1a", 0, 0, 0], ["Ir", "1b", 0, 0, 0.5], ["Cl", "6i", 0.1539, 0.8461, 0.7048]]}}, "values": {"formation_energy_eV_per_atom": -1.691, "energy_above_hull_meV_per_atom": 0, "cohesive_energy_eV_per_atom": 3.52, "band_gap_eV": 2.3, "gap_is_direct": false, "least_direct_gap_eV": 2.37, "density_g_per_cm3": 3.7, "volume_Å3_per_atom": 26.86, "magnetic_order": "none", "formation_energy_with_spin_orbit_eV_per_atom": -1.697, "band_gap_with_spin_orbit_eV": 2.16, "least_direct_gap_with_spin_orbit_eV": 2.16, "dimensions_of_bonding": 3, "is_polar": false, "nearest_neighbours_Å": {"Ir–Cl": 2.37, "Na–Cl": 2.69, "Rb–Cl": 3.38}, "neighbours": {"Rb": "9 Cl (3 at 3.38 and 6 at 3.47 Å)", "Na": "6 Cl at 2.69 Å [NaCl₆ octahedron, angles 77 to 103°]", "Ir": "6 Cl at 2.37 Å [IrCl₆ octahedron]", "Cl": "1 Ir at 2.37 Å, 1 Na at 2.69 Å and 3 Rb (1 at 3.38 and 2 at 3.47 Å)"}, "shortest_distances_of_other_pairs_Å": {"Na–Ir": 3.22}, "lowest_mixture_of_other_formulas": [{"formula": "Rb2IrCl6", "space_group": "Fm-3m", "share_of_atoms": 0.45, "formation_energy_eV_per_atom": -1.516, "structure_is_by_analogy": true}, {"formula": "Rb3IrCl6", "space_group": "P2_1/c", "share_of_atoms": 0.333, "formation_energy_eV_per_atom": -1.73, "structure_is_by_analogy": true}, {"formula": "NaCl", "space_group": "Fm-3m", "share_of_atoms": 0.2, "formation_energy_eV_per_atom": -2.147, "structure_is_from": "the Materials Project"}, {"formula": "Ir", "share_of_atoms": 0.017}], "energy_above_that_mixture_meV_per_atom": -3}, "notes_on_the_results": {"notes": ["Through its 6 Cl, Na shares faces with 2 Ir. Through its 6 Cl, Ir shares faces with 2 Na. That count leaves out Rb.", "Another structure of this formula, one from OQMD in space group I4/m, lies 4 meV per atom above the crystal, which counts as a tie, and its volume is about 6% smaller.", "No moments survive from a start with parallel spins.", "The band gap is indirect, from M to L. The least direct gap lies at M."], "on_the_method": {"known_error": "On compounds with a large volume per atom in our tests, it missed measured formation enthalpies by 0.06 eV per atom and volumes by 1.7% on average. Its competing phases and elements may have used any of our builds. Put on one zero, their energies agreed within 0.13 meV per atom in nine of ten, but about one magnetic run in fifty ended in another state."}}, "run_times": {"relaxation_and_ground_state": ["The learned potential PET-MAD, first guess at the structure, which DFT may not use (10 atoms): 11 s on 4 vCPUs (AMD EPYC).", "r²SCAN+rVV10 single point, 3 runs (10 atoms): from 8 s (3×3×3 k-mesh) to 16 s (48 k-points, spin-polarised) on 4 vCPUs (Intel Xeon), summing to 34 s.", "r²SCAN+rVV10 relaxation (10 atoms, 48 k-points, 6 steps): 15 s on 4 vCPUs (Intel Xeon).", "r²SCAN+rVV10 single point with band energies, 3 runs (10 atoms, 48 k-points): from 10 s (bands at 21 k-points) to 11 s (bands at 11 k-points) on 4 vCPUs (Intel Xeon), summing to 32 s.", "r²SCAN+rVV10+SOC single point with band energies, 2 runs (10 atoms, 3×3×3 k-mesh): 7 s (with a search for the band edges over many further k-points) and 9 s (bands at 10 k-points) on 16 vCPUs (Intel Xeon).", "Together these used 10 vCPU-minutes."]}}